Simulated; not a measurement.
{"series": "Hf adatoms on Si(100), with different endings", "what_changes": "the surface's ending", "about": "These values are gathered from the members' own records, and the series may have further members that aren't given here. A pair of members is compared in the methods that have both. The methods disagree on it if two put it in opposite orders, each by more than any stated margin, and it's otherwise too close to tell if one is within that margin. Signs are counted likewise. A percentage is null where the mean size is within the margin. Agreement between methods doesn't show that they're right.", "quantities": [{"quantity": "adsorption energy, in eV", "methods_and_checks": ["Plane-wave PAW in the DFT code. Sites and paths were searched on a learned potential that was corrected to each member's first method, and were converged in every semilocal one, while any hybrid's values are single points. An adsorption energy is from the clean slab and the free atom, and is negative where the atom binds. Against 26 measured adsorption energies of metal atoms, nearly all on metals, r²SCAN+rVV10's median error is 26% (0.53 eV; always guessing the measured median gives 15%), and it binds too strongly in 21. That misses our mark of 10%."], "members": [{"member": "Si(100)-(2×1), with one Cl on each dimer atom", "note": "Its own record lists a doubt, and the adatom is only metastable on the surface. A rearranged structure has an adsorption energy of -7.16 eV in r²SCAN+rVV10.", "r²SCAN+rVV10": -3.909, "rev-vdW-DF2": -3.836, "PBEsol": -5.073, "HSE06+D3(BJ)": -3.731}, {"member": "Si(100)-(2×1), with one H on each dimer atom", "note": "Its own record lists a doubt, and the adatom is only metastable on the surface. A rearranged structure has an adsorption energy of -4.57 eV in r²SCAN+rVV10. Its lowest site has opened a bond of the surface's caps.", "r²SCAN+rVV10": -4.216, "rev-vdW-DF2": -4.102, "PBEsol": -4.613, "HSE06+D3(BJ)": -4.103}, {"member": "Si(100)-(2×1), with one OH and one H on each dimer, and every OH on the same side of the row", "note": "Its own record lists a doubt, and the adatom is only metastable on the surface. A rearranged structure has an adsorption energy of -7.96 eV in r²SCAN+rVV10. Its lowest site has opened a bond of the surface's caps.", "r²SCAN+rVV10": -5.618, "rev-vdW-DF2": -5.493, "PBEsol": -5.918, "HSE06+D3(BJ)": -5.34}, {"member": "bare Si(100), with buckled dimers (p(2×2))", "note": "Its own record lists a doubt.", "r²SCAN+rVV10": -6.53, "rev-vdW-DF2": -6.124, "PBEsol": -6.753, "HSE06+D3(BJ)": -6.255}], "agreement": {"margin": 0.02, "all methods": {"on_each_member's_sign": {"agree": 4, "disagree": 0}, "on_each_pair's_order": {"agree": 5, "disagree": 1}}, "rev-vdW-DF2 against r²SCAN+rVV10": {"on_each_member's_sign": {"agree": 4, "disagree": 0}, "on_each_pair's_order": {"agree": 6, "disagree": 0}, "mean_difference": 0.18, "mean_absolute_difference_as_percent_of_the_mean_size": 3.5, "mean_absolute_difference_in_changes_between_members_as_percent_of_their_mean_size": 10.9}, "PBEsol against r²SCAN+rVV10": {"on_each_member's_sign": {"agree": 4, "disagree": 0}, "on_each_pair's_order": {"agree": 5, "disagree": 1}, "mean_difference": -0.521, "mean_absolute_difference_as_percent_of_the_mean_size": 10.3, "mean_absolute_difference_in_changes_between_members_as_percent_of_their_mean_size": 31.5}, "HSE06+D3(BJ) against r²SCAN+rVV10": {"on_each_member's_sign": {"agree": 4, "disagree": 0}, "on_each_pair's_order": {"agree": 6, "disagree": 0}, "mean_difference": 0.211, "mean_absolute_difference_as_percent_of_the_mean_size": 4.2, "mean_absolute_difference_in_changes_between_members_as_percent_of_their_mean_size": 6.4}}}]}